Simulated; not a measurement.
{"formula": "SrCa2Te3", "space_group": "Immm", "property": "relaxed structure and formation energy", "method": {"name": "r²SCAN+rVV10", "program": "dft", "known_error": "On compounds with a large volume per atom in our tests, it missed measured formation enthalpies by 0.06 eV per atom and volumes by 1.7% on average. Its competing phases and elements may have used any of our builds. Put on one zero, their energies agreed within 0.13 meV per atom in nine of ten, but about one magnetic run in fifty ended in another state."}, "notes": ["A learned potential took the relaxation's first steps, and DFT finished it. No distortion of lower symmetry was looked for, except any that an order of spins or orbitals brings, so the crystal may be unstable against one.", "The values with spin–orbit coupling rest on a further run, with no atom moved. All the others leave it out.", "The hull is built from a list of measured and predicted phases of these elements, in the same method. Most of those were relaxed by a learned potential and then loosely by DFT, which in a few left the potential's cell as it was.", "A label such as Te1 counts that element's sites, in the structure's order.", "The formation energy is relative to fcc Sr (ferromagnetic in r²SCAN+rVV10, unlike the real metal; the moments lower that metal by about 8 meV per Sr atom), fcc Ca and trigonal Te.", "Our list of phases has no other structure of this formula, so none was compared.", "The gap in r²SCAN+rVV10 is typically 20 to 30% too narrow, by our tests.", "With spin–orbit coupling a gap in r²SCAN+rVV10 is usually too narrow, so it needn't be nearer the real one than the gap without."], "values": {"formation_energy_eV_per_atom": -1.954, "energy_above_hull_meV_per_atom": 11, "cohesive_energy_eV_per_atom": 4.27, "band_gap_eV": 1.94, "gap_is_direct": false, "least_direct_gap_eV": 2.63, "density_g_per_cm3": 4.53, "volume_Å3_per_atom": 33.67, "magnetic_order": "none", "formation_energy_with_spin_orbit_eV_per_atom": -1.945, "band_gap_with_spin_orbit_eV": 1.67, "least_direct_gap_with_spin_orbit_eV": 2.42, "dimensions_of_bonding": 3, "is_polar": false, "nearest_neighbours_Å": {"Ca–Te": 3.17, "Sr–Te": 3.24}, "neighbours": {"Sr": "6 Te (2 at 3.24 and 4 at 3.30 Å) [SrTe₆ octahedron]", "Ca": "6 Te (2 at 3.17, 2 at 3.21 and 2 at 3.24 Å) [CaTe₆ octahedron]", "Te1": "4 Ca at 3.21 Å and 2 Sr at 3.24 Å", "Te2": "4 Ca (2 at 3.17 and 2 at 3.24 Å) and 2 Sr at 3.30 Å"}, "lowest_mixture_of_other_formulas": [{"formula": "CaTe", "space_group": "Fm-3m", "share_of_atoms": 0.667, "formation_energy_eV_per_atom": -1.927, "structure_is_from": "the Materials Project"}, {"formula": "SrTe", "space_group": "Fm-3m", "share_of_atoms": 0.333, "formation_energy_eV_per_atom": -2.04, "structure_is_from": "the Materials Project"}], "energy_above_that_mixture_meV_per_atom": 11}, "structure": {"cell": {"a": 4.561, "b": 6.472, "c": 13.688}, "sites": [["Sr", "2a", 0, 0, 0], ["Ca", "4i", 0, 0, 0.3345], ["Te", "2d", 0.5, 0, 0.5], ["Te", "4j", 0.5, 0, 0.1738]], "relaxed_in": "r²SCAN+rVV10", "before_relaxation": {"source": "a calculated one from the Alexandria database", "space_group": "Immm", "cell": {"a": 4.596, "b": 6.525, "c": 13.798}, "sites": [["Sr", "2a", 0, 0, 0], ["Ca", "4i", 0, 0, 0.3342], ["Te", "2d", 0.5, 0, 0.5], ["Te", "4j", 0.5, 0, 0.1738]]}}, "notes_on_the_results": {"notes": ["Through its 6 Te, Sr shares edges with 2 Sr and 10 Ca, and corners with 2 Sr (Sr–Te–Sr 180°) and 4 Ca. Through its 6 Te, Ca shares edges with 5 Sr and 7 Ca, and corners with 2 Sr and 4 Ca (Ca–Te–Ca 176 to 180°).", "The relaxed crystal is itself among the listed phases, one from Alexandria.", "No moments survive from a start with parallel spins.", "The band gap is indirect, from Γ to the zone-boundary point k = (0, 0, 1). The least direct gap lies at a point near k = (0, 0.04, 0.78). Here k is in the reciprocal axes of the conventional cell."]}, "run_times": {"relaxation_and_ground_state": ["The learned potential PET-MAD, first guess at the structure, which DFT may not use (6 atoms): 8 s on 4 vCPUs (Intel Xeon).", "r²SCAN+rVV10 single point, 3 runs (6 atoms): from 6 s (36 k-points) to 12 s (48 k-points, spin-polarised) on 4 vCPUs (AMD EPYC), summing to 29 s.", "r²SCAN+rVV10 relaxation (6 atoms, 48 k-points, 4 steps): 8 s on 4 vCPUs (AMD EPYC).", "r²SCAN+rVV10 single point with band energies, 3 runs (6 atoms, 48 k-points): from 7 s (bands at 18 k-points) to 13 s (bands at 38 k-points) on 4 vCPUs (AMD EPYC), summing to 33 s.", "r²SCAN+rVV10+SOC single point with band energies (6 atoms, 36 k-points, bands at 11 k-points): 22 s on 4 vCPUs (AMD EPYC).", "r²SCAN+rVV10+SOC single point with band energies (6 atoms, 36 k-points, with a search for the band edges over many further k-points): 9 s on 16 vCPUs (AMD EPYC).", "Together these used 9.1 vCPU-minutes."]}}